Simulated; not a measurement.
{"formula": "CoFeF4", "space_group": "Pnc2", "property": "electric field gradients and quadrupole couplings", "method": {"name": "r²SCAN+U (U = 2.3 eV on Co and 2.5 eV on Fe)", "program": "dft", "known_error": "In our tests on 74 crystals, none a known magnet or with a U, 83 quadrupole couplings lay typically 10% from the measured ones, but small ones can be far off, and in four salts with nearly degenerate d orbitals Fe's Mössbauer splittings were mostly 1.6 to 3 times too large."}, "notes": ["The gradients are for atoms at rest. Vzz is the tensor's principal value of largest size. A coupling is the size of eQVzz/h, for the isotope's tabulated quadrupole moment Q (Stone, IAEA, INDC(NDS)-0833, 2021). A site's number counts its element's sites in the structure's order.", "The gradients are those of the magnetic state, whose order, uneven filling of the orbitals or slight distortion can give a site a gradient or an asymmetry that the structure's symmetry forbids. Where it makes a site's atoms differ, the largest is given. An NQR line leaves out the hyperfine field of that order, which would split it.", "The remaining notes are on the crystal's structure and ground state.", "In our tests on five chlorides and bromides, the gap in r²SCAN with a U was up to 1.5 eV too narrow. We have tested no fluoride, whose gap may be several eV too narrow.", "r²SCAN+U can choose the wrong magnetic order, or give one to a crystal that really has none."], "caution": "The crystal's structure or ground state is in some doubt; see the notes after the results.", "values": {"sites": {"Co": {"Vzz_1e21_V_per_m2": 8.89, "asymmetry": 0.61, "Vzz_axis": "along b", "isotope": "59Co", "quadrupole_coupling_size_MHz": 90.2, "highest_NQR_line_MHz": 18.6}, "Fe": {"Vzz_1e21_V_per_m2": 20.1, "asymmetry": 0.1}, "F1": {"Vzz_1e21_V_per_m2": -6.87, "asymmetry": 0.68}, "F2": {"Vzz_1e21_V_per_m2": -7.18, "asymmetry": 0.52}}}, "structure": {"cell": {"a": 5.374, "b": 4.664, "c": 5.694}, "sites": [["Co", "2a", 0, 0, 0], ["Fe", "2b", 0.5, 0, 0.3009], ["F", "4c", 0.1635, 0.2331, 0.2651], ["F", "4c", 0.329, 0.7258, 0.5271]], "relaxed_in": "r²SCAN+U (U = 2.3 eV on Co and 2.5 eV on Fe)", "starting_structure": "a calculated one from the Alexandria database"}, "ground_state": {"method": "r²SCAN+U", "program": "dft", "energy_above_hull_meV_per_atom": 21, "magnetic_order": "antiferromagnetic"}, "notes_on_the_results": {"notes": ["By Löwdin's projections, Co's d orbitals hold 7.18 electrons, and dxy + dx²−y² − (dxz + dyz)/2 − dz² is +0.32, with z along the axis of Vzz. These counts move charge from anions to cations, so they compare only between sites with like neighbours, and to about 0.03 electron. A positive imbalance makes Vzz more positive, but uneven p orbitals, which aren't counted, often outweigh it.", "The remaining notes are on the crystal's structure and ground state.", "Another structure of this formula, one built by analogy with a form of NaMnF₄, in space group P2_1/c, lies 20 meV per atom below the crystal.", "The electrons with a U may settle in several states, and this is the lowest that a search found in this cell."]}, "run_times": {"this_property": ["r²SCAN+U single point with electric field gradients (12 atoms, 256 k-points, spin-polarised): 37 s on 16 vCPUs (AMD EPYC).", "r²SCAN+U single point (12 atoms, 256 k-points, spin-polarised): 38 s on 16 vCPUs (AMD EPYC).", "Together these used 20 vCPU-minutes."]}}